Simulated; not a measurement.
{"formula": "Ba2ZrTiN4", "space_group": "P4mm", "property": "Seebeck coefficient against doping and temperature", "of": {"carriers": "electrons"}, "method": {"name": "Boltzmann equation at a constant relaxation time, on r²SCAN's bands with spin–orbit coupling", "program": "The DFT code and BoltzTraP2 26.3.1", "known_error": "In our only tests with gaps over 1 eV in r²SCAN, on three oxides and TiCoSb, whose gaps reach 2.2 eV, it fell short of all 14 measured coefficients, typically by a third. Our checks add no k-points between the lines that a note describes, so a value can occasionally be off by several times what they show, above all where many bands cross near an edge, as in a supercell."}, "notes": ["Each mass is that of one parabolic band with as many electrons and the same conductivity or Seebeck coefficient. Those are of the electrons alone, and count the undoped crystal's own among them.", "While one sign of carrier conducts, the coefficient depends on how the relaxation time changes with energy, and not on its length. The second set of values has scattering in proportion to the density of states, which in doped crystals missed measurements by more, nearly always falling short, and sometimes had the wrong sign.", "The highest power factor is sought among the dopings of 10¹⁷ to 10²¹ per cm³ that give the coefficient the carriers' own sign, and leave the Fermi level within 0.5 eV of the gap.", "Doping only moves the Fermi level in the static crystal's bands, which is crude at 10²¹ per cm³. Phonon drag and polarons are left out, and whether the crystal can be so doped or so heated isn't calculated.", "The remaining notes are on the crystal's structure and ground state.", "The gap in r²SCAN is typically 20 to 30% too narrow, by our tests."], "caution": "Some of these results are doubtful; see the notes after them.", "structure": {"cell": {"a": 4.066, "c": 8.283}, "sites": [["Ba", "1a", 0, 0, 0], ["Ba", "1b", 0.5, 0.5, 0.3191], ["Zr", "1a", 0, 0, 0.5948], ["Ti", "1b", 0.5, 0.5, 0.7635], ["N", "1a", 0, 0, 0.3531], ["N", "1b", 0.5, 0.5, 0.9816], ["N", "2c", 0.5, 0, 0.6924]], "relaxed_in": "r²SCAN", "starting_structure": "a calculated one from the Open Quantum Materials Database"}, "values": {"net_doping_per_cm3": [1e+18, 1e+19, 1e+20, 1e+21], "seebeck_coefficient_microvolt_per_K": {"300 K": [-463, -265, -79, null], "600 K": [-524, -326, -132, null], "900 K": [-548, -362, -166, null]}, "seebeck_coefficient_with_scattering_by_density_of_states_microvolt_per_K": {"300 K": [-457, -259, -72, null], "600 K": [-514, -315, -120, null], "900 K": [-543, -348, -150, null]}, "seebeck_coefficient_by_axis_microvolt_per_K": {"a": {"300 K": [-463, -265, -79, null], "600 K": [-524, -326, -132, null], "900 K": [-548, -362, -166, null]}, "c": {"300 K": [-408, -213, -69, null], "600 K": [-519, -326, -187, null], "900 K": [null, -912, -785, null]}}, "conductivity_over_relaxation_time_1e18_per_ohm_m_s": {"300 K": [0.078, 0.78, 7.3, null], "600 K": [0.073, 0.73, 6.9, null], "900 K": [0.07, 0.68, 6.5, null]}, "conductivity_over_relaxation_time_by_axis_1e18_per_ohm_m_s": {"a": {"300 K": [0.12, 1.2, 11, null], "600 K": [0.11, 1.1, 10, null], "900 K": [0.11, 1.0, 9.8, null]}, "c": {"300 K": [8.9e-06, 8e-05, 0.00047, null], "600 K": [6.1e-06, 5.9e-05, 0.0005, null], "900 K": [2.5e-05, 0.00016, 0.0022, null]}}, "undoped_seebeck_coefficient_microvolt_per_K": {"600 K": -398, "900 K": -260}, "undoped_seebeck_coefficient_with_scattering_by_density_of_states_microvolt_per_K": {"600 K": -866, "900 K": -632}, "undoped_seebeck_coefficient_by_axis_microvolt_per_K": {"a": {"600 K": -400, "900 K": -262}, "c": {"600 K": null, "900 K": null}}, "undoped_conductivity_over_relaxation_time_1e18_per_ohm_m_s": {"600 K": 0.00018, "900 K": 0.012}, "undoped_conductivity_over_relaxation_time_by_axis_1e18_per_ohm_m_s": {"a": {"600 K": 0.00026, "900 K": 0.018}, "c": {"600 K": null, "900 K": null}}, "undoped_carriers_of_each_sign_per_cm3": {"600 K": 1700000000000000.0, "900 K": 1.3e+17}, "fermi_level_above_the_conduction_band_bottom_eV": {"300 K": [-0.09, -0.02, 0.08, null], "600 K": [-0.21, -0.09, 0.07, null], "900 K": [-0.35, -0.17, 0.04, null]}, "conductivity_mass_in_electron_masses": {"300 K": [0.36, 0.36, 0.39, null], "600 K": [0.38, 0.39, 0.41, null], "900 K": [0.41, 0.41, 0.43, null]}, "seebeck_mass_in_electron_masses": {"300 K": [0.79, 0.77, 0.59, null], "600 K": [0.63, 0.62, 0.55, null], "900 K": [0.56, 0.55, 0.51, null]}, "highest_power_factor_over_relaxation_time_1e10_W_per_m_K2_s": {"300 K": 6.8, "600 K": 13, "900 K": 18}, "doping_at_that_power_factor_per_cm3": {"300 K": 3e+19, "600 K": 6e+19, "900 K": 9e+19}, "seebeck_coefficient_at_that_power_factor_microvolt_per_K": {"300 K": -170, "600 K": -172, "900 K": -173}, "gap_of_these_bands_eV": 1.14}, "ground_state": {"method": "r²SCAN", "program": "dft", "energy_above_hull_meV_per_atom": 8, "magnetic_order": "none"}, "notes_on_the_results": {"notes": ["The undoped crystal's own electrons and holes change the coefficient by 10 μV/K or more up to 10¹⁸ per cm³ at 900 K, and the second set's often at heavier doping and lower temperature too. Those values hang on the gap, and on giving electrons and holes the same relaxation time. r²SCAN usually makes a gap too narrow. HSE06 gives these bands a gap of 1.86 eV.", "The bands have a gap of 1.14 eV, against a gap of 1.19 eV without spin–orbit coupling.", "Within 0.3 eV of their bottom, the conduction bands have minima at Γ (one valley).", "The sums count the calculated bands' states within 1.2 eV of the band edges, with BoltzTraP2's limit on the Fermi function's argument (fd._FD_XMAX) set to 60. For the second set, our script finds the mean squared velocity at each energy in bins of 0.005 meV, on up to eight randomly shifted k-meshes.", "BoltzTraP2 interpolated the bands from 347 k-points that symmetry leaves distinct, and misses further points near the edges by about 1 meV. The crystal's lattice planes lie up to 8.3 Å apart, so each k-point near a band edge was put on a line of 12 across the zone, at right angles to those planes. As a check, the sums were repeated with lines of half as many, and with a Fourier series that is smoother from one line to the next, each time with other random shifts. That changes the given tables of Seebeck coefficients and conductivities by 4% or less, with a coefficient's size taken as at least 86 μV/K and at most 500. Any that it changes by over 5%, or doesn't give, is null, as is an axis's coefficient wherever its conductivity is. So is any mass or power factor that rests on one, or itself changes by over 10%, or whose best doping isn't settled.", "The undoped values hang on the gap, and the coefficient above all on the assumption that electrons and holes have the same relaxation time. At 600 K they hold only for a perfect crystal, since a real one's defects can outnumber so few carriers. At 300 K so few carriers cross the gap that they aren't given.", "A Seebeck coefficient is also null where the Fermi level would lie over 0.5 eV beyond the gap, which wasn't calculated.", "The values without an axis are for grains of all orientations side by side. It can conduct under 5% as well along c as it does at best, so the coefficient there is of little use, and a few carriers of the other sign can set it."]}, "run_times": {"this_property": ["r²SCAN+SOC single point with band energies, 3 runs (8 atoms, 64 k-points): from 6 s (bands at 40 k-points) to 34 s (bands at 114 k-points) on 16 vCPUs, summing to 55 s.", "r²SCAN+SOC single point with band energies (8 atoms, 64 k-points, bands at 152 k-points): 90 s on 4 vCPUs (Intel Xeon).", "BoltzTraP2, band interpolation and Boltzmann transport, 3 runs (8 atoms, 16 bands): from 30 s (347 irreducible k-points) to 39 s (222 irreducible k-points) on 4 vCPUs (AMD EPYC), summing to 1.7 min.", "BoltzTraP2, band interpolation and search for valleys (8 atoms, 16 bands, 201 irreducible k-points): 2 s on 4 vCPUs (AMD EPYC).", "Together these used 28 vCPU-minutes."]}}